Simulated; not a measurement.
{"fragment": "AlH(CH3)", "formula": "AlCH4", "face": "γ-TiAl(110)", "about": "Part of a network of reactions for the thermal atomic layer deposition of TiAl on itself. The slab was cut from the crystal at rev-vdW-DF2's lattice (a = 2.808, c = 4.064 Å), and is 8.4 Å thick, with its lowest 57% of atoms held and Al outermost. Its indices are those of the usual four-atom cell, whose a is √2 times that one. In rev-vdW-DF2 it had the lowest surface energy, by only 1 to 3%, of 8 endings of 5 low-index faces that aren't polar, each in its smallest cell, at chemical potentials midway between those of the film's equilibria with its two neighbouring solids. In rev-vdW-DF2's tests of this slab with Cl, CO and an adatom, a finer k-mesh than the energies' moved an energy of adsorption by up to 0.02 eV (1.3%), a wider cell (where the site was the same) by 0.02 eV (1.4%), and more held layers by 0.09 eV (6.0%), where the percentages are of those energies' mean size. The film is taken to be this form of the crystal, though it may grow in another, or be amorphous. The clean slab has no moment in rev-vdW-DF2, but r²SCAN+rVV10 has a magnetic state that is 5 meV an atom lower, which isn't used.", "method": "Plane-wave PAW DFT. rev-vdW-DF2 made the structures and vibrations, from starts that learned potentials proposed, and r²SCAN+rVV10, optB88-vdW and RPBE are single points on those structures. optB88-vdW is close kin to rev-vdW-DF2, so their agreement shows little, and RPBE has no dispersion, so it binds large fragments too weakly. A star marks what is adsorbed. Each fragment is alone in its cell on a clean face, where a film that grows is crowded and rough. Energies are electronic, with no zero-point energy unless they say so. The slab is Al48Ti36, with its lowest 48 atoms held, in a cell of 1.37 nm² by 25 Å, with a dipole correction. Its k-mesh is 2×2 shifted for structures and 3×3 for energies, which are extrapolated from a Gaussian smearing of 0.2 eV. Each energy had a search for lower electronic states. rev-vdW-DF2's also tested for a magnet, and the other methods have spin only where it found one. Free molecules and solids were relaxed in rev-vdW-DF2 too, in cells and meshes of their own, and each method has one cutoff for them and the slab. Atoms count as bonded within 1.22 times the sum of their covalent radii plus 0.1 Å, and hollows of different stacking aren't told apart. Wavenumbers are with the slab held still, so by the reduced mass the stretch of a bond to one of its atoms is too low, by up to about half where that atom is much the lighter.", "search": "The learned potential PET-MAD relaxed 40 starts, which were made by docking it at random sites. It then tried 16 changes to the lowest. Another learned potential relaxed 96 more starts. DFT relaxed 3 of the proposed structures.", "known_errors": ["Against 9 binding energies of H, O and small molecules on Ru, Rh and Ir, derived from measurements, the mean absolute error was 0.33 eV (29% of the mean size) in rev-vdW-DF2, 0.49 (43%) in r²SCAN+rVV10, 0.33 (29%) in optB88-vdW and 0.29 (25%) in RPBE. In rev-vdW-DF2, all of them were too strong. RPBE's error is mostly that of NH₃ and two alkanes, which it binds too weakly or not at all. In rev-vdW-DF2, 7 differences between them of over 0.2 eV (0.61 on average) were 25% off, and 100% had the right sign. So rev-vdW-DF2 missed our pass mark (0.2 eV and 25%, with differences under 50% off and 85% right in sign). Trends between faces are barely tested. No measured case had a halogen, a precursor or a large ligand, or was on Mo or a compound.", "In all 26 whole reactions that were checked against tabulated enthalpies (of metal halides, carbonyls and RuO₄), all four methods put the way from the gaseous precursor to the film too far uphill, by a mean 1.6 to 1.9 eV a molecule (47% to 57% of the mean size). Their spread doesn't show this error, and how it's shared among the steps is unknown.", "A random 75 early fragments were searched again, about three times as hard and from another seed. In rev-vdW-DF2 that found a state over 0.1 eV lower (3% of a mean formation energy) in 6 of them, by at most 0.8 eV. The larger ones among them had had about 50 to 65 starts on PET-MAD, where later ones have 112."], "first_starts_that_became_something_else_on_PET-MAD": {"Al(CH3)* + H*": 19}, "formation_energy_eV": {"reaction": "Al(solid) + CH4(g) → AlH(CH3)*", "rev-vdW-DF2": -0.3, "r²SCAN+rVV10": -0.37, "optB88-vdW": -0.4, "RPBE": 0.02, "range": "0.42 eV, 154% of their mean size (0.10 eV without RPBE)", "signs": "too near zero to tell"}, "in_rev-vdW-DF2": {"bonded": "Al to 4 Al and 1 Ti; H to 1 Al", "bonds_to_the_slab_Å": {"Al1–Al(s)": [2.61, 2.85, 2.91, 3.17], "Al1–Ti(s)": [2.66], "H6–Al(s)": [1.72]}, "own_bonds_Å": {"Al1–C2": 1.97, "C2–H3": 1.1, "C2–H4": 1.1, "C2–H5": 1.1, "Al1–H6": 1.83}, "bader_charge_e": -0.6, "bader_charges_e": {"Al1": 0.99, "C2": -0.71, "H3": -0.01, "H4": 0.01, "H5": 0.01, "H6": -0.89}, "work_function_eV": {"clean": 4.29, "with_it": 4.31}, "d_band_centre_of_the_bonded_atoms_when_clean_eV": 1.13, "largest_move_of_a_slab_atom_Å": 0.25, "wavenumbers_cm-1": "66 83 104 138 204 212 492 615 623 645 1018 1166 1391 1393 1398 2931 3007 3009", "poses_and_their_eV_above_it_on_the_structures_mesh": [["Al to 4 Al and 1 Ti; H to 1 Al", 0.0], ["Al to 2 Al and 2 Ti; H to 1 Ti", 0.04]], "structure_Å": "Al1 0.00 0.00 1.33; C2 -0.57 -0.38 3.18; H3 -1.43 -1.07 3.21; H4 0.25 -0.83 3.75; H5 -0.87 0.55 3.69; H6 1.48 0.99 1.76; Ti(s) -0.17 -0.34 -1.31; Al(s) 1.91 -1.73 -0.02; Al(s) -2.26 -1.75 -0.03; Al(s) 2.05 1.10 0.15; Al(s) -2.30 1.05 0.00"}, "run_times": ["a search for a fragment's poses with the learned potential PET-MAD (90 atoms): 249 s on 16 vCPUs (Intel Xeon).", "relaxations with a learned potential, and not DFT (90 atoms): 14 s on one shared H100.", "rev-vdW-DF2 relaxation of a slab, 4 runs (84 to 90 atoms): 24 to 187 s each on 16 vCPUs (AMD EPYC).", "rev-vdW-DF2 single point on a slab, with a search for lower electronic states, 4 runs (84 to 90 atoms): 22 to 272 s each on 16 vCPUs (AMD EPYC).", "r²SCAN+rVV10 single point on a slab, with a search for lower electronic states, 2 runs (84 to 90 atoms): 85 to 402 s each on 16 vCPUs (AMD EPYC, Intel Xeon).", "optB88-vdW single point on a slab, with a search for lower electronic states, 2 runs (84 to 90 atoms): 35 to 52 s each on 16 vCPUs (AMD EPYC).", "RPBE single point on a slab, with a search for lower electronic states, 2 runs (84 to 90 atoms): 26 to 43 s each on 16 vCPUs (AMD EPYC).", "rev-vdW-DF2 force constants of an adsorbate by finite differences in the DFT code (90 atoms): 759 s on 16 vCPUs (Intel Xeon)."]}